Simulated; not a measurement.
{"formula": "NaSr3SbO6", "space_group": "R-3c", "property": "surface energy and band edges", "of": {"face": "(1 0 -1 1)", "termination": "half a plane of NaSr, with O at 0.20 Å beneath it as cut"}, "method": {"name": "r²SCAN on a slab, with HSE06 for the band edges that are marked so", "program": "dft", "known_error": "In our tests on ten faces, ionisation energies were on average 0.4 eV off in HSE06 and 0.8 in r²SCAN, and up to 1.1 and 1.7 too low (MgO), and seven faces' affinities 0.3 and 0.4 eV off on average, and up to 0.9 and 1.2; the surface energy is untested."}, "notes": ["The band edges are the crystal's own, and leave out the face's states in the gap.", "The cut leaves half of one plane on each side, and a face that ends in a whole plane can have very different values.", "The cut breaks 21.4 Sr–O (2.52 to 2.89 Å), 6.4 Na–O (2.39 Å) and 4.3 Sb–O (2.01 Å) bonds per nm², for the two new faces together.", "The slab is bare and stoichiometric. A learned potential (PET-OMat) chose its cut and starting positions, from which r²SCAN relaxed it, with its middle held. A reconstruction may have been missed.", "The values leave out spin–orbit coupling.", "The remaining notes are on the crystal's structure and ground state.", "The gap in r²SCAN is typically 20 to 30% too narrow, by our tests."], "caution": "Some of these results are doubtful; see the notes after them.", "structure": {"cell": {"a": 9.777, "c": 11.587}, "sites": [["Na", "6a", 0, 0, 0.25], ["Sr", "18e", 0.3511, 0, 0.25], ["Sb", "6b", 0, 0, 0], ["O", "36f", 0.0249, 0.179, 0.4002]], "relaxed_in": "r²SCAN", "starting_structure": "a calculated one from the Materials Project", "slab": {"atoms": 132, "thickness_A": 20.5, "surface_cell": {"a": 9.57, "b": 9.78, "gamma": 90.0}}}, "values": {"surface_energy_J_per_m2": 1.45, "ionisation_energy_eV": 4.56, "electron_affinity_eV": 0.76, "ionisation_energy_hse06_eV": 5.28, "electron_affinity_hse06_eV": 0.46, "gap_at_face_eV": 2.15, "filled_surface_states_above_valence_top_eV": 0.73, "empty_surface_states_below_conduction_bottom_eV": 0.92, "tensile_surface_stress_averaged_over_directions_N_per_m": -0.2, "outer_atoms_move_out_from_slab_middle_A": {"Na": -0.02, "Sr": 0.04}}, "ground_state": {"method": "r²SCAN", "program": "dft", "energy_above_hull_meV_per_atom": 0, "magnetic_order": "none"}, "notes_on_the_results": {"notes": ["Relaxing moves O atoms by up to 1.7 Å, so the values are of a face that has rearranged, and may no longer end as it was cut.", "Another cut of this face, which the learned potential puts about as low or lower, wasn't calculated to the end or failed a check."]}, "run_times": {"this_property": ["The learned potential PET-OMat, first guess at the structure, which DFT may not use (22 atoms): 6 s on 4 vCPUs (Intel Xeon).", "The learned potential PET-OMat, screening and relaxations of candidate slabs, 3 runs (at most 128 atoms): from 78 s (1 face) to 6.0 min (12 faces) on 16 vCPUs (AMD EPYC), summing to 10 min.", "r²SCAN relaxation in a fixed cell, 6 runs (cell with vacuum): from 20 s (66 atoms, 6 k-points, 5 steps) to 81 s (132 atoms, 4 k-points, 5 steps) on 16 vCPUs (AMD EPYC), summing to 5.1 min.", "r²SCAN single point, 13 runs: from 15 s (66 atoms, 4 k-points, cell with vacuum) to 3.2 min (66 atoms, 64 k-points, cell with vacuum) on 16 vCPUs, summing to 11 min.", "r²SCAN single point, 3 runs (22 atoms): from 16 s (36 k-points) to 21 s (54 k-points) on 4 vCPUs (AMD EPYC), summing to 58 s.", "r²SCAN single point with band energies, 3 runs (9 k-points, cell with vacuum): from 98 s (110 atoms, bands at 17 k-points) to 3.5 min (132 atoms, bands at 12 k-points) on 16 vCPUs (AMD EPYC), summing to 7.2 min.", "r²SCAN single point with band energies (22 atoms, 3×3×3 k-mesh, bands at 1 k-point): 8 s on 4 vCPUs (AMD EPYC).", "HSE06 single point with band energies (22 atoms, 3×3×3 k-mesh, bands at 2 k-points): 27 s on 16 vCPUs (AMD EPYC).", "HSE06 single point, 3 runs (4 k-points, cell with vacuum): from 83 s (66 atoms) to 3.0 min (88 atoms) on 16 vCPUs (AMD EPYC), summing to 6.4 min.", "Together these used 11 vCPU-hours.", "These runs were for 4 cuts of its faces together."]}}